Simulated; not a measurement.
{"formula": "Mn2Zn5", "space_group": "C2/c", "property": "magnetic ground state among collinear orders", "method": {"name": "r²SCAN", "program": "dft", "known_error": "On metals of V to Ni other than oxides and halides in our tests, it told rightly whether a magnet has a net moment or is an antiferromagnet in 82 of 96, made strong magnets' net moments 14% too large on average, and gave moments to 13 of 22 that have no magnetic order. Its competing phases and elements may have used any of our builds. Put on one zero, their energies agreed within 0.13 meV per atom in nine of ten, but about one magnetic run in fifty ended in another state."}, "notes": ["The moments are spins alone, and a site's is that within a sphere whose radius is about 0.4 of its atom's shortest bond.", "A label such as Zn1 counts that element's sites, in the structure's order.", "Plain r²SCAN's moments in the antiferromagnetic metals that we tested were about right where the measured ones are large, but 1 to 2 μB too high where those are about 2 μB or less. Plain r²SCAN also gives moments, small or large, to many metals that have no magnetic order."], "caution": "Some of these results are doubtful; see the notes after them.", "structure": {"cell": {"a": 12.16, "b": 4.64, "c": 7.032, "beta": 94.1}, "sites": [["Mn", "8f", 0.0721, 0.1706, 0.1088], ["Zn", "4e", 0, 0.6741, 0.25], ["Zn", "8f", 0.1417, 0.3296, 0.4629], ["Zn", "8f", 0.2144, 0.1711, 0.8258]], "relaxed_in": "r²SCAN", "starting_structure": "a calculated one from the Alexandria database"}, "values": {"magnetic_order": "antiferromagnetic", "kind_of_order_is_decided_in_this_method": true, "net_moment_μB_per_formula_unit": 0.0, "site_moments_μB": {"Mn": [3.73, -3.73], "Zn1": [0.08, -0.08], "Zn2": [0.05, -0.05]}, "list_of_orders": [{"order": "the ground state's order (spins opposed in none of the Mn–Mn pairs at 2.75 Å, none at 3.81 Å, all at 4.67 Å, none at 4.69 Å and none at 4.71 Å)", "energy_meV_per_magnetic_atom": -26}, {"order": "spins opposed in none of the Mn–Mn pairs at 2.75 Å, all at 3.81 Å, half at 4.67 Å, all at 4.69 Å and all at 4.71 Å", "energy_meV_per_magnetic_atom": -15.3}, {"order": "parallel spins", "energy_meV_per_magnetic_atom": 0}, {"order": "spins opposed in all of the Mn–Mn pairs at 2.75 Å, all at 3.81 Å, all at 4.67 Å, none at 4.69 Å and none at 4.71 Å", "energy_meV_per_magnetic_atom": 8.0}]}, "ground_state": {"method": "r²SCAN", "program": "dft", "energy_above_hull_meV_per_atom": 41}, "notes_on_the_results": {"notes": ["By their coarse meshes of k-points, the list's energies can be several meV off.", "Spins are parallel out to 4.66 Å, and opposed in all of the Mn–Mn pairs at 4.75 Å and in all at 5.18 Å. The spins form (100) layers 1.8 to 4.3 Å apart, two up and two down.", "This is the lowest state found from 12 collinear starts. The list's distances and energies, per Mn, are from rougher runs with fewer k-points, on the structure relaxed from parallel spins. With the two compared states relaxed and with the full k-points, this state lies 33 meV per Mn below parallel spins. The list leaves out further states, from +11.4 up."]}}